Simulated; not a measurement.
{"formula": "Y3Al5O12", "space_group": "Ia-3d", "property": "sound speeds, the Debye temperature, and rough estimates of the thermal conductivity", "method": {"name": "Christoffel's equation for sound, starting from the crystal as relaxed in PBEsol", "program": "dft", "run_in": "PBEsol", "by_quantity": ["Debye temperature, longitudinal speed of sound, transverse speed of sound: PBEsol, from the elastic constants"], "in_general": "The elastic constants, from strained cells in the ground state's own method, give the speeds and the Debye temperature. Cahill's model gives the conductivity of a glass, and Slack's formula a rough one for the crystal, with no scattering calculated and the anharmonicity guessed from Poisson's ratio. In our test on 51 measured crystals, with r²SCAN's elastic constants, Slack's was typically off by a factor of 2.6, either way. The ground state's own program gives the stresses. Our own scripts fit the elastic constants to them, and apply the published formulas."}, "structure": {"cell": {"a": 11.992}, "sites": [["Y", "24c", 0.125, 0, 0.25], ["Al", "16a", 0, 0, 0], ["Al", "24d", 0.375, 0, 0.25], ["O", "96h", 0.0301, 0.0513, 0.649]], "relaxed_in": "PBEsol", "starting_structure": "a measured one from the Crystallography Open Database"}, "values": {"longitudinal_sound_speed_of_a_polycrystal_in_km/s": 8.39, "shear_sound_speed_of_a_polycrystal_in_km/s": 4.82, "Debye_mean_of_the_sound_speeds_in_km/s": 5.35, "highest_sound_speed_in_any_direction_in_km/s": 8.41, "lowest_sound_speed_in_any_direction_in_km/s": 4.79, "acoustic_impedance_of_a_polycrystal_in_MRayl": 38.4, "Debye_temperature_from_the_elastic_constants_in_K": 721, "least_lattice_thermal_conductivity_at_300_K_by_Cahill's_model_in_W/(m_K)": 1.49, "lattice_thermal_conductivity_at_300_K_by_Slack's_formula_in_W/(m_K)": 6.1}, "notes_on_the_results": {"notes": ["Sound, from the elastic constants by the DFT code's PBEsol: in a polycrystal 8.39 km/s lengthwise and 4.82 in shear, from a bulk modulus of 181 GPa, a shear modulus of 106 GPa and a density of 4.57 g/cm³. Its acoustic impedance is 38.4 MRayl.", "The three waves' speeds in km/s are 8.37, 4.83 and 4.83 along a. Over all directions they range from 4.79 to 8.41.", "Debye temperature: 721 K, from a mean speed of 5.35 km/s, which is over the single crystal's directions and weights the slowest waves most.", "Cahill's model gives 1.49 W/(m K) at 300 K for the conductivity that its lattice would have as a glass, which is roughly the least that it could have.", "Slack's formula gives 6.1 W/(m K) at 300 K, for 80 atoms in the primitive cell and a Grüneisen parameter of 1.52, which is only guessed from Poisson's ratio, 0.25. No scattering of phonons was calculated."]}, "run_times": {"this_calculation": ["PBEsol relaxation in a fixed cell for the elastic constants, 2 runs (80 atoms, 3×3×3 k-mesh, 5 steps): 21 to 22 s each on 16 vCPUs (AMD EPYC)."]}}